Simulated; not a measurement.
{"formula": "Sr2Au3GaAl4", "space_group": "P-4m2", "property": "surface energy and work function", "of": {"face": "(0 0 1)", "terminations": ["half a plane of Sr, with Au at 1.34 Å beneath it as cut", "half a plane of Sr, with Al at 1.23 Å beneath it as cut"]}, "method": {"name": "r²SCAN on a slab", "program": "dft", "known_error": "In our r²SCAN tests, work functions were 0.2 eV too low on average and up to 0.7 (37 faces of 16 crystals), and five elements' mean surface energies within 21% of measurement; compounds' are untested."}, "notes": ["The surface stress is rough: in our test on one face of a metal, it went from 0.8 to 1.9 N/m with the mesh and the thickness.", "The cut leaves half of one plane on each side, and a face that ends in a whole plane can have very different values.", "The cut breaks 20.3 Sr–Al (3.37 to 3.50 Å), 15.2 Sr–Au (3.41 to 3.46 Å), 5.1 Au–Al (2.57 Å) and 5.1 Sr–Ga (3.46 Å) bonds per nm², for the two new faces together.", "The slab's two sides differ, so its energy and stress are their means, and any pair of numbers is in the order of the terminations.", "The slab is bare and stoichiometric. A learned potential (PET-OMat) chose its cut and starting positions, from which r²SCAN relaxed it, with its middle held. A reconstruction may have been missed, and no other thickness was tried.", "The values leave out spin–orbit coupling."], "structure": {"cell": {"a": 4.444, "c": 10.707}, "sites": [["Sr", "2g", 0, 0.5, 0.2477], ["Au", "1a", 0, 0, 0], ["Au", "2g", 0, 0.5, 0.6275], ["Ga", "1b", 0.5, 0.5, 0], ["Al", "1c", 0.5, 0.5, 0.5], ["Al", "1d", 0, 0, 0.5], ["Al", "2g", 0, 0.5, 0.8673]], "relaxed_in": "r²SCAN", "starting_structure": "a calculated one from the Alexandria database", "slab": {"atoms": 20, "thickness_A": 10.7, "surface_cell": {"a": 4.44, "b": 8.89, "gamma": 90.0}}}, "values": {"mean_surface_energy_J_per_m2": 1.16, "work_function_eV": [2.35, 2.68], "mean_tensile_surface_stress_averaged_over_directions_N_per_m": 0.0, "outer_atoms_move_out_from_slab_middle_A": [{"Sr": -0.22}, {"Sr": -0.27}]}, "ground_state": {"method": "r²SCAN", "program": "dft", "energy_above_hull_meV_per_atom": 7, "magnetic_order": "none"}, "notes_on_the_results": {"notes": ["Another cut of this face gives 1.15 J/m², as the mean of its two sides."]}, "run_times": {"this_property": ["The learned potential PET-OMat, first guess at the structure, which DFT may not use (10 atoms): 7 s on 4 vCPUs (Intel Xeon).", "The learned potential PET-OMat, screening and relaxations of candidate slabs, 3 runs (at most 112 atoms): from 26 s (1 face) to 6.1 min (13 faces) on 16 vCPUs, summing to 7.1 min.", "r²SCAN relaxation in a fixed cell, 4 runs (cell with vacuum): from 17 s (10 atoms, 81 k-points, 4 steps) to 67 s (30 atoms, 36 k-points, 4 steps) on 16 vCPUs, summing to 2.9 min.", "r²SCAN single point, 7 runs: from 15 s (10 atoms, 1,183 k-points) to 1.7 min (10 atoms, 1,080 k-points) on 16 vCPUs, summing to 6.6 min.", "r²SCAN single point (10 atoms, 169 k-points, cell with vacuum): 77 s on 4 vCPUs (Intel Xeon).", "Together these used 4.5 vCPU-hours.", "These runs were for 4 cuts of its faces together."]}}